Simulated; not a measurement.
{"formula": "Ga6GeTe10", "space_group": "C2", "property": "relaxed structure and formation energy", "method": {"name": "r²SCAN+rVV10", "program": "dft"}, "notes": ["A learned potential took the relaxation's first steps, and DFT finished it. No distortion of lower symmetry was looked for, except any that an order of spins or orbitals brings, so the crystal may be unstable against one.", "The values with spin–orbit coupling rest on a further run, with no atom moved. All the others leave it out.", "The hull is built from a list of measured and predicted phases of these elements, in the same method. Most of those were relaxed by a learned potential and then loosely by DFT, which in a few left the potential's cell as it was.", "A label such as Ga1 counts that element's sites, in the structure's order.", "The formation energy is relative to α-Ga, diamond Ge and trigonal Te.", "Our list of phases has no other structure of this formula, so none was compared.", "Without spin–orbit coupling, a narrow gap in r²SCAN+rVV10 of a compound of Sb, Te, Hg or Tl can be too wide as well as too narrow.", "With spin–orbit coupling a gap in r²SCAN+rVV10 is usually too narrow, so it needn't be nearer the real one than the gap without."], "caution": "Some of these results are doubtful; see the notes after them.", "structure": {"cell": {"a": 14.558, "b": 14.305, "c": 10.176, "beta": 90.04}, "sites": [["Ga", "4c", 0.0408, 0, 0.1661], ["Ga", "4c", 0.0448, 0.4883, 0.6701], ["Ga", "4c", 0.1394, 0.7993, 0.9295], ["Ga", "4c", 0.2078, 0.4187, 0.3779], ["Ga", "4c", 0.2192, 0.1357, 0.3379], ["Ga", "4c", 0.2481, 0.369, 0.7487], ["Ge", "4c", 0.1373, 0.6525, 0.2547], ["Te", "2a", 0, 0.6949, 0], ["Te", "2b", 0, 0.6164, 0.5], ["Te", "4c", 0.059, 0.1705, 0.242], ["Te", "4c", 0.0864, 0.8756, 0.3406], ["Te", "4c", 0.0992, 0.4583, 0.1786], ["Te", "4c", 0.1184, 0.3335, 0.5691], ["Te", "4c", 0.1281, 0.9817, 0.9336], ["Te", "4c", 0.1704, 0.7841, 0.6714], ["Te", "4c", 0.1822, 0.5331, 0.8286], ["Te", "4c", 0.2085, 0.0791, 0.5864], ["Te", "4c", 0.2252, 0.2359, 0.923]], "relaxed_in": "r²SCAN+rVV10", "before_relaxation": {"source": "a guess, made by putting other elements into another crystal's structure, and relaxing or resizing it with learned potentials", "space_group": "C2", "cell": {"a": 14.782, "b": 14.446, "c": 10.269, "beta": 90.39}, "sites": [["Ga", "4c", 0.0415, 0, 0.1661], ["Ga", "4c", 0.0456, 0.4914, 0.6711], ["Ga", "4c", 0.1391, 0.8013, 0.9303], ["Ga", "4c", 0.2063, 0.4206, 0.3784], ["Ga", "4c", 0.2202, 0.1376, 0.3358], ["Ga", "4c", 0.2461, 0.3711, 0.749], ["Ge", "4c", 0.1368, 0.6557, 0.2567], ["Te", "2a", 0, 0.6991, 0], ["Te", "2b", 0, 0.6172, 0.5], ["Te", "4c", 0.0603, 0.1686, 0.244], ["Te", "4c", 0.0902, 0.8754, 0.3377], ["Te", "4c", 0.0975, 0.4607, 0.182], ["Te", "4c", 0.1178, 0.3377, 0.5695], ["Te", "4c", 0.126, 0.9824, 0.9342], ["Te", "4c", 0.1731, 0.7871, 0.6739], ["Te", "4c", 0.1827, 0.5347, 0.8282], ["Te", "4c", 0.2135, 0.0812, 0.5837], ["Te", "4c", 0.2279, 0.2376, 0.921]]}}, "values": {"formation_energy_eV_per_atom": -0.34, "energy_above_hull_meV_per_atom": 6, "cohesive_energy_eV_per_atom": 3.12, "band_gap_eV": 1.05, "gap_is_direct": false, "least_direct_gap_eV": 1.15, "density_g_per_cm3": 5.54, "volume_Å3_per_atom": 31.17, "magnetic_order": "none", "formation_energy_with_spin_orbit_eV_per_atom": -0.332, "band_gap_with_spin_orbit_eV": 0.89, "least_direct_gap_with_spin_orbit_eV": 1.0, "dimensions_of_bonding": 3, "is_polar": true, "nearest_neighbours_Å": {"Ga–Te": 2.57, "Ge–Te": 2.94}, "neighbours": {"Ga1, Ga2, Ga3, Ga4, Ga5 and Ga6": "4 Te at 2.57 to 2.70 Å [GaTe₄ tetrahedron, angles 95 to 122°]", "Ge": "6 Te at 2.94 to 3.39 Å", "Te1 and Te2": "2 Ga at 2.60 to 2.62 Å (91 to 110° apart) and 2 Ge at 3.24 to 3.33 Å", "Te3": "2 Ga at 2.57 and 2.58 Å (91° apart)", "Te4": "2 Ga at 2.58 and 2.60 Å (91° apart) and 1 Ge at 3.39 Å", "Te5, Te10 and Te11": "2 Ga at 2.62 to 2.66 Å (92 to 112° apart) and 1 Ge at 2.94 to 2.96 Å", "Te6, Te7, Te8 and Te9": "3 Ga at 2.62 to 2.70 Å"}, "shortest_distances_of_other_pairs_Å": {"Ga–Ga": 3.51, "Ga–Ge": 3.52}, "lowest_mixture_of_other_formulas": [{"formula": "Ga2Te3", "space_group": "Cc", "share_of_atoms": 0.882, "formation_energy_eV_per_atom": -0.382, "structure_is_from": "the Materials Project"}, {"formula": "GeTe", "space_group": "R-3m", "share_of_atoms": 0.118, "formation_energy_eV_per_atom": -0.069, "structure_is_from": "Alexandria"}], "energy_above_that_mixture_meV_per_atom": 6}, "notes_on_the_results": {"notes": ["Through its 4 Te, each Ga shares edges with 0 to 1 Ga and 0 to 1 Ge, and corners with 4 to 6 Ga (Ga–Te–Ga 91 to 112°) and 0 to 1 Ge. Through its 6 Te, Ge shares edges with 4 Ga, and corners with 4 Ga and 2 Ge (Ge–Te–Ge 159 to 162°).", "The relaxed crystal is itself among the listed phases, one built by analogy with a form of Ga₆SnTe₁₀.", "No moments survive from a start with parallel spins.", "The band gap is indirect, from a point near k = (0, 0.41, 0) to a point near k = (0.07, 0.55, −0.25). At their nearest, the two edges' k-points lie 0.17 Å⁻¹ apart. The least direct gap lies at a point near k = (0.11, 0.51, −0.16). Here k is in the reciprocal axes of the conventional cell.", "Its band edges weren't searched for again with spin–orbit coupling, so its gap with that may be too wide."], "on_the_method": {"known_error": "On compounds with a large volume per atom in our tests, it missed measured formation enthalpies by 0.06 eV per atom and volumes by 1.7% on average. Its competing phases and elements may have used any of our builds. Put on one zero, their energies agreed within 0.13 meV per atom in nine of ten, but about one magnetic run in fifty ended in another state."}}, "run_times": {"relaxation_and_ground_state": ["The learned potential PET-MAD, first guess at the structure, which DFT may not use (34 atoms): 20 s on 4 vCPUs (Intel Xeon).", "r²SCAN+rVV10 single point, 2 runs (34 atoms): 24 s (12 k-points, spin-polarised) and 54 s (36 k-points) on 16 vCPUs.", "r²SCAN+rVV10 single point (34 atoms, 8 k-points): 41 s on 4 vCPUs (Intel Xeon).", "r²SCAN+rVV10 relaxation (34 atoms, 12 k-points, 6 steps): 42 s on 16 vCPUs (Intel Xeon).", "r²SCAN+rVV10 single point with band energies, 5 runs (34 atoms, 12 k-points): from 30 s to 51 s (both of those: bands at 15 k-points) on 16 vCPUs, summing to 3.1 min.", "r²SCAN+rVV10+SOC single point with band energies (34 atoms, 8 k-points, bands at 12 k-points): 2.1 min on 16 vCPUs (AMD EPYC).", "Together these used 2.0 vCPU-hours."]}}